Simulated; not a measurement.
{"formula": "Y2ScIn3", "space_group": "P4/mmm", "property": "plasma frequency and Fermi velocity", "method": {"name": "r²SCAN", "program": "The DFT code and BoltzTraP2 26.3.1", "known_error": "In our tests on 28 metals, its plasma frequencies missed the measured ones by 13% in the median and were mostly too high, most of all in the magnets Fe and FeSn, at 1.7 and 2.6 times the measured."}, "notes": ["BoltzTraP2 interpolated the bands from 860 irreducible k-points. The sums over the Fermi surface are at 300 K, without spin–orbit coupling. The plasma frequency is Drude's, unscreened. All electrons are taken to have one mean free path λ, which isn't calculated. Correlations that make electrons heavier are left out."], "caution": "The crystal's structure or ground state is in some doubt; see the notes after the results.", "values": {"plasma_frequency_eV": 3.29, "rms_fermi_velocity_1e5_m_per_s": 4.41, "resistivity_times_mean_free_path_1e-16_ohm_m2": 23.7, "lowest_plasma_frequency_eV": 2.52, "highest_plasma_frequency_eV": 3.62, "resistivity_times_mean_free_path_along_best_axis_1e-16_ohm_m2": 20.7, "resistivity_times_mean_free_path_along_worst_axis_1e-16_ohm_m2": 33.5}, "structure": {"cell": {"a": 3.678, "c": 11.118}, "sites": [["Y", "2g", 0, 0, 0.3252], ["Sc", "1a", 0, 0, 0], ["In", "1d", 0.5, 0.5, 0.5], ["In", "2h", 0.5, 0.5, 0.1495]], "relaxed_in": "r²SCAN", "starting_structure": "a calculated one from the Alexandria database"}, "ground_state": {"method": "r²SCAN", "program": "dft", "energy_above_hull_meV_per_atom": 31, "magnetic_order": "none"}, "notes_on_the_results": {"notes": ["The plasma frequency is 3.62 eV in the ab plane and 2.52 along c, with a root mean square of 3.29. On their own k-mesh, these sums have 0.54 states per eV and atom at the Fermi level.", "The resistivity times λ is 20.7 × 10⁻¹⁶ Ω m² in the ab plane and 33.5 along c, with a harmonic mean of 23.7.", "The remaining notes are on the crystal's structure and ground state.", "Started from a learned potential's guess instead, DFT relaxes the crystal into another form, with space group P4/mmm and 24.95 Å³ per atom, which is 10 meV per atom lower, and which the energy above the hull doesn't count."]}, "run_times": {"this_property": ["r²SCAN single point with band energies, 2 runs (6 atoms, 288 k-points): 11 s (bands at 60 k-points) and 18 s (bands at 140 k-points) on 4 vCPUs (AMD EPYC).", "r²SCAN single point with band energies, 5 runs (6 atoms, 288 k-points): from 9 s (bands at 355 k-points) to 13 s (bands at 320 k-points) on 16 vCPUs (AMD EPYC), summing to 55 s.", "BoltzTraP2, band interpolation and Boltzmann transport, 4 runs (6 atoms, 7 bands): from 7 s (60 irreducible k-points) to 12 s (860 irreducible k-points) on 4 vCPUs (Intel Xeon), summing to 37 s.", "Together these used 19 vCPU-minutes."]}}